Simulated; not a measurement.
{"material": "amorphous Ta₉₂Zr₈ oxide", "nominal_atomic_percent": {"O": 71.1, "Ta": 26.59, "Zr": 2.31}, "how_its_cells_were_made": "The learned potential PET-MAD-S 1.6 cooled 6 melts of about 98 atoms (starting temperature 3900 to 4400 K) at 85 to 97 K/ps, with its pressure corrected to DFT's, to 45% of their starting temperature, and then to 300 K in a few ps. VASP, in r²SCAN+rVV10 without spin, then relaxed each glass's atoms and volume at 0 K. Springs kept the hot anions from pairing. So fast a quench leaves more disorder than a real glass has, and the composition may really crystallise or unmix.", "cell": "Number 4 of 6. One cell's values scatter about the glass's.", "atoms_in_the_cell": {"O": 69, "Ta": 26, "Zr": 2}, "structure": {"method": "A learned potential's quench, last relaxed in r²SCAN+rVV10 by our DFT code.", "cubic_cell_side_angstrom": 10.976, "positions_angstrom": {"O": [[9.78, 4.13, 3.98], [4.76, 0.77, 3.95], [8.33, 8.84, 2.16], [0.24, 8.8, 4.45], [5.9, 7.4, 1.5], [3.46, 9.55, 8.02], [8.51, 1.26, 8.04], [4.94, 9.39, 2.43], [5.45, 2.76, 10.97], [4.23, 7.07, 7.49], [3.89, 8.65, 0.0], [0.25, 9.49, 1.96], [9.93, 1.86, 5.8], [9.51, 8.15, 8.4], [6.69, 9.61, 7.1], [1.68, 9.82, 10.03], [1.2, 2.74, 4.82], [0.29, 7.68, 10.75], [7.88, 5.88, 2.14], [7.95, 3.76, 6.81], [10.19, 2.51, 9.07], [2.38, 6.12, 9.14], [8.52, 1.48, 3.58], [2.8, 1.16, 9.6], [10.72, 5.11, 0.88], [6.16, 4.09, 2.05], [6.9, 10.17, 3.99], [10.87, 5.79, 9.04], [4.4, 0.39, 0.23], [7.83, 10.27, 9.19], [8.09, 1.48, 10.82], [4.11, 2.37, 6.66], [6.3, 1.34, 2.06], [3.37, 3.74, 4.59], [6.08, 2.98, 4.38], [6.74, 1.19, 6.06], [6.78, 7.6, 9.71], [1.41, 2.18, 7.68], [10.64, 10.66, 8.46], [6.1, 2.3, 8.32], [0.11, 1.07, 10.76], [5.5, 5.18, 5.1], [5.56, 5.07, 7.53], [2.47, 6.35, 0.79], [7.43, 4.51, 10.77], [1.37, 5.37, 3.34], [6.75, 7.37, 4.43], [0.21, 0.49, 3.82], [10.82, 4.24, 6.96], [8.81, 3.36, 1.71], [2.4, 9.9, 5.2], [2.46, 8.26, 2.8], [1.47, 3.79, 10.41], [2.5, 4.79, 6.97], [5.09, 5.89, 10.4], [10.33, 6.97, 2.65], [4.62, 8.28, 5.44], [8.73, 7.13, 0.17], [3.8, 3.66, 9.07], [7.27, 7.07, 7.03], [5.16, 0.14, 8.91], [2.65, 0.14, 2.42], [3.52, 3.43, 2.18], [2.08, 7.08, 5.6], [0.47, 2.72, 2.42], [10.58, 6.4, 5.63], [9.76, 9.79, 10.71], [4.26, 6.07, 2.87], [1.2, 8.18, 7.73]], "Ta": [[6.71, 8.53, 3.04], [7.01, 6.29, 0.28], [4.5, 0.21, 2.17], [3.68, 7.47, 1.63], [7.19, 2.85, 0.88], [0.18, 8.98, 9.12], [0.59, 7.0, 4.25], [9.51, 5.05, 2.35], [1.93, 3.63, 3.19], [4.63, 2.02, 9.56], [1.32, 10.05, 3.43], [4.88, 4.34, 3.34], [9.54, 2.95, 7.24], [6.78, 0.37, 7.85], [7.68, 8.42, 8.35], [3.01, 8.62, 6.39], [4.18, 5.54, 8.85], [0.96, 5.74, 10.56], [9.42, 0.61, 9.76], [5.67, 6.77, 6.12], [10.24, 2.17, 3.93], [3.5, 10.09, 9.85], [9.9, 8.42, 1.1], [2.43, 3.06, 6.35], [6.69, 1.09, 4.11], [1.11, 2.18, 9.62]], "Zr": [[0.85, 6.02, 7.28], [5.99, 3.38, 6.43]]}}, "density": {"method": "The volume that VASP's r²SCAN+rVV10 gave after the learned potential's quench.", "known_error": "It was 4% from the measured density (root mean square) in 45 oxide glasses and dense films.", "g_per_cm3": 7.52}, "thermal_conductivity": {"method": "Calculated by the harmonic theory of Allen and Feldman, in r²SCAN+rVV10 without spin, by our plane-wave PAW DFT code. That relaxed the cell's atoms again at its volume, to 0.003 eV/Å, and found its force constants by perturbation theory, at 500 eV and Γ. They were interpolated to 4×4×4 wavevectors, with the long-ranged forces of the Born charges. A mode's diffusivity sums its couplings to the others by the heat flux, and we gave that sum's delta function a Gaussian's standard deviation of 1.2 meV, which is four spacings of the lower half of the modes. The modes have Bose–Einstein statistics, and the structure is frozen at every temperature. Anharmonicity, the long free paths of sound waves, any electrons' heat and a film's interfaces are left out.", "known_error": "It usually reads low, and it failed its check on films. For about 55 bulk oxide glasses at room temperature, it gave a median 0.8 of the measured value, and 0.65 to 1.1 for eight in ten. About a quarter of those were measured as diffusivities, which we multiplied by our own heat capacities. For 19 oxide and nitride films the median was 0.8 too, but that range was 0.5 to 1.6, and it predicted the changes between one laboratory's films no better than assuming none. In–Zn and In–Ga–Zn oxides read 0.45 to 0.75, and no oxide of Hf or Zr could be checked. Other temperatures are nearly unchecked, and the cold values can be much lower still, as Si₃N₄'s was at 100 K.", "cautions": ["Some of these results are doubtful; see the notes after them."], "at_300_k_w_per_m_k": 0.716, "along_x_y_and_z_at_300_k_w_per_m_k": [0.743, 0.721, 0.684], "by_temperature_w_per_m_k": {"100 K": 0.367, "150 K": 0.498, "200 K": 0.593, "250 K": 0.663, "300 K": 0.716, "400 K": 0.786, "500 K": 0.828, "600 K": 0.853}, "notes_on_the_results": {"cautions": ["In this cell, some interpolated modes away from Γ are imaginary, and are left out."]}}, "dielectric_response": {"method": "Perturbation theory in r²SCAN+rVV10 by our DFT code, on a shifted 2×2×2 mesh, with the ions' part from the harmonic modes at Γ. One soft mode can dominate that part in a cell.", "known_error": "These weren't themselves checked against measurements. In 356 oxide cells both constants were a median 2% above those of a method in VASP, whose static constant erred by about 25% against measured oxides. That one was 1.6 to 1.8 times too high for five of nine films with much La or Zr, and only 0.4 to 0.6 of the four highest measured constants, those of Nb₂O₅, SrTa₂O₆, LaLuO₃ and a bismuth borate.", "electronic_dielectric_constant": 4.42, "static_dielectric_constant": 21.5, "mean_born_charges_e": {"O": -2.54, "Ta": 6.32, "Zr": 5.51}}, "run_times": ["r²SCAN+rVV10 relaxation, perturbation theory with a field and Allen–Feldman sums in our DFT code (97 atoms): 537 s on 16 vCPUs (AMD EPYC)."]}